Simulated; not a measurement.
{"formula": "BaIr2Ge2", "space_group": "P2_1/c", "property": "relaxed structure and formation energy", "method": {"name": "r²SCAN", "program": "our DFT code", "known_error": "On alloys and other crystals with few anions or none in our tests, it missed measured formation enthalpies by 0.05 eV per atom and volumes by 1.5% on average. Its competing phases and elements may have used any of our builds. Put on one zero, their energies agreed within 0.13 meV per atom in nine of ten, but about one magnetic run in fifty ended in another state."}, "notes": ["A learned potential took the relaxation's first steps, and DFT finished it. No distortion of lower symmetry was looked for, except any that an order of spins or orbitals brings, so the crystal may be unstable against one.", "The values with spin–orbit coupling rest on a further run, with no atom moved. All the others leave it out. In our tests on six compounds, our DFT code and VASP differed by 0.01 eV per atom on average in the coupling's effect on the formation energy.", "The hull is built from a list of measured and predicted phases of these elements, in the same method. Most of those were relaxed by a learned potential and then loosely by DFT, which in a few left the potential's cell as it was.", "In our tests the cohesive energies of 22 transition metals missed by 0.4 eV per atom on average, and a compound carries its elements' errors in proportion.", "The states at the Fermi level are averaged over about 0.1 eV.", "A label such as Ir1 counts that element's sites, in the structure's order.", "The formation energy is relative to bcc Ba, fcc Ir and diamond Ge."], "structure": {"cell": {"a": 8.206, "b": 6.735, "c": 7.96, "beta": 93.74}, "sites": [["Ba", "4e", 0.232, 0.1177, -0.0029], ["Ir", "4e", 0.1441, 0.6643, 0.168], ["Ir", "4e", 0.3751, 0.6035, 0.89], ["Ge", "4e", 0.0728, 0.5829, 0.8656], ["Ge", "4e", 0.4419, 0.6498, 0.1906]], "relaxed_in": "r²SCAN", "before_relaxation": {"source": "a guess, made by putting other elements into another crystal's structure, and relaxing or resizing it with learned potentials", "space_group": "P2_1/c", "cell": {"a": 8.206, "b": 6.754, "c": 7.981, "beta": 93.86}, "sites": [["Ba", "4e", 0.2335, 0.118, 0.0005], ["Ir", "4e", 0.1422, 0.6669, 0.1661], ["Ir", "4e", 0.3764, 0.6033, 0.8903], ["Ge", "4e", 0.073, 0.5833, 0.8645], ["Ge", "4e", 0.4386, 0.6472, 0.191]]}}, "values": {"formation_energy_eV_per_atom": -0.701, "energy_above_hull_meV_per_atom": 0, "cohesive_energy_eV_per_atom": 5.51, "band_gap_eV": 0.0, "states_at_fermi_level_per_eV_per_atom": 0.34, "unenhanced_sommerfeld_coefficient_mJ_per_K2_per_mol_of_atoms": 0.8, "density_g_per_cm3": 10.09, "volume_Å3_per_atom": 21.95, "magnetic_order": "none", "formation_energy_with_spin_orbit_eV_per_atom": -0.682, "band_gap_with_spin_orbit_eV": 0.0, "states_at_fermi_level_with_spin_orbit_per_eV_per_atom": 0.34, "dimensions_of_bonding": 3, "is_polar": false, "nearest_neighbours_Å": {"Ir–Ge": 2.39, "Ba–Ir": 3.28}, "neighbours": {"Ba": "8 Ir at 3.28 to 4.01 Å, 9 Ge at 3.45 to 3.95 Å and 1 Ba at 4.13 Å [1 more Ge at 4.22 Å]", "Ir1": "4 Ge (1 at 2.42, 2 at 2.44 and 1 at 2.50 Å), 2 Ir at 2.95 and 3.03 Å and 3 Ba (1 at 3.28, 1 at 3.44 and 1 at 3.59 Å)", "Ir2": "4 Ge (2 at 2.39, 1 at 2.44 and 1 at 2.48 Å), 3 Ir (1 at 2.95, 1 at 2.96 and 1 at 3.03 Å) and 4 Ba at 3.59 to 3.79 Å", "Ge1": "4 Ir at 2.42 to 2.50 Å, 1 Ge at 2.75 Å and 4 Ba at 3.45 to 3.70 Å [1 more Ba at 3.95 Å]", "Ge2": "4 Ir (2 at 2.39 and 2 at 2.44 Å), 4 Ba at 3.52 to 3.86 Å and 5 Ge at 3.61 to 3.88 Å [1 more Ba at 4.22 Å]"}, "lowest_mixture_of_other_formulas": [{"formula": "Ba2Ir4Ge5", "space_group": "Cmcm", "share_of_atoms": 0.88, "formation_energy_eV_per_atom": -0.64, "structure_is_from": "the Materials Project"}, {"formula": "BaIr2", "space_group": "P4_332", "share_of_atoms": 0.12, "formation_energy_eV_per_atom": -0.362, "structure_is_by_analogy": true}], "energy_above_that_mixture_meV_per_atom": -94}, "notes_on_the_results": {"notes": ["Another structure of this formula, one built by analogy with a form of BaRh₂Ge₂, in space group I4/mmm, lies 5 meV per atom above the crystal, which counts as a tie, and its volume is about 3% smaller.", "The relaxed crystal is itself among the listed phases, one built by analogy with a form of BaIr₂Si₂.", "No lower state came from starting with parallel spins."]}, "run_times": {"relaxation_and_ground_state": ["The learned potential PET-MAD, first guess at the structure, which DFT may not use (20 atoms): 12 s on 4 vCPUs (Intel Xeon).", "Our DFT code, r²SCAN single point (20 atoms, 24 k-points, spin-polarised): 90 s on 4 vCPUs (Intel Xeon).", "Our DFT code, r²SCAN single point, 4 runs (20 atoms): from 16 s (80 k-points, light settings) to 51 s (200 k-points) on 16 vCPUs (Intel Xeon), summing to 1.9 min.", "Our DFT code, r²SCAN relaxation (20 atoms, 90 k-points, 6 steps): 40 s on 16 vCPUs (Intel Xeon).", "Our DFT code, r²SCAN single point with band energies (20 atoms, 120 k-points, bands at 171 k-points): 34 s on 16 vCPUs (AMD EPYC).", "Our DFT code, r²SCAN single point with density of states (20 atoms, 54 k-points, 432-point k-mesh for the density of states): 42 s on 16 vCPUs (Intel Xeon).", "Our DFT code, r²SCAN+SOC single point with density of states (20 atoms, 54 k-points, 432-point k-mesh for the density of states): 2.5 min on 16 vCPUs (Intel Xeon).", "Together these used 1.8 vCPU-hours."]}}